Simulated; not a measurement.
{"formula": "SmCo12B6", "space_group": "R-3m", "property": "plasma frequency and Fermi velocity", "method": {"name": "r²SCAN", "program": "Our DFT code and BoltzTraP2 26.3.1", "known_error": "In our tests on 28 metals, its plasma frequencies missed the measured ones by 13% in the median and were mostly too high, most of all in the magnets Fe and FeSn, at 1.7 and 2.6 times the measured."}, "notes": ["BoltzTraP2 interpolated the bands from 358 irreducible k-points. The sums over the Fermi surface are at 300 K, without spin–orbit coupling. The plasma frequency is Drude's, unscreened. All electrons are taken to have one mean free path λ, which isn't calculated. Correlations that make electrons heavier are left out.", "These are the figures of the magnetic order that is given, and can change much with that order.", "The remaining notes are on the crystal's structure and ground state.", "Sm is calculated as trivalent, with its 4f electrons held in the core, so their moment and levels are left out. Its PAW file is pslibrary's, regenerated with an added f projector that was set by agreement with VASP.", "r²SCAN puts the magnetic metals Cr, Fe and Co too low in energy beside many of their compounds, so one that has been made can seem unstable, most of all where that element is among its competing phases.", "r²SCAN can give a metal moments that are too large, or that the real one lacks, and can choose the wrong order."], "values": {"plasma_frequency_eV": 2.75, "rms_fermi_velocity_1e5_m_per_s": 2.23, "resistivity_times_mean_free_path_1e-16_ohm_m2": 17.3, "lowest_plasma_frequency_eV": 2.44, "highest_plasma_frequency_eV": 2.89, "resistivity_times_mean_free_path_along_best_axis_1e-16_ohm_m2": 17.1, "resistivity_times_mean_free_path_along_worst_axis_1e-16_ohm_m2": 17.6, "spin_polarisation_of_current_percent": 54}, "structure": {"cell": {"a": 9.365, "c": 7.376}, "sites": [["Sm", "3a", 0, 0, 0], ["Co", "18g", 0.3669, 0, 0.5], ["Co", "18h", 0.0911, 0.9089, 0.3684], ["B", "18h", 0.1485, 0.8515, 0.6215]], "relaxed_in": "r²SCAN", "starting_structure": "a calculated one from the Materials Project"}, "ground_state": {"method": "r²SCAN", "program": "our DFT code", "energy_above_hull_meV_per_atom": 8, "magnetic_order_without_4f_moments": "ferromagnetic"}, "notes_on_the_results": {"notes": ["The plasma frequency is 2.89 eV in the ab plane and 2.44 along c, with a root mean square of 2.75.", "The resistivity times λ is 17.1 × 10⁻¹⁶ Ω m² in the ab plane and 17.6 along c, with a harmonic mean of 17.3.", "The mean plasma frequency is 2.42 eV for the majority spin and 1.31 eV for the minority spin, which add in squares. In these sums the two spins have 0.20 and 0.37 states per eV and atom, with root-mean-square velocities of 3.31 and 1.32 × 10⁵ m/s. With one relaxation time, the current's spin polarisation is 54%, in favour of the majority spin."]}, "run_times": {"this_property": ["Our DFT code, r²SCAN single point with band energies, 6 runs (19 atoms, 1,024 k-points, spin-polarised): from 51 s (bands at 55 k-points) to 85 s (bands at 320 k-points) on 16 vCPUs (AMD EPYC), summing to 6.3 min.", "BoltzTraP2, band interpolation and Boltzmann transport, 3 runs (19 atoms): from 6 s (21 bands, 55 irreducible k-points) to 7 s (23 bands, 358 irreducible k-points) on 4 vCPUs (Intel Xeon), summing to 19 s.", "Together these used 1.7 vCPU-hours."]}}